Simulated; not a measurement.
{"formula": "MnPd", "space_group": "P4/mmm", "property": "Bader charges", "method": {"name": "r²SCAN, with Bader's analysis of the density", "program": "our DFT code", "known_error": "In our tests on over 100 crystals, our DFT code's and VASP's mean charges of an element differed by 0.01 e in the median, and by about 0.3 e at most, in perchlorates, where our DFT code's match a calculation with all the electrons."}, "notes": ["A Bader charge is not an oxidation state: in a salt it's usually smaller, and in an alloy it also counts how the atoms share the space.", "Our own script averages the atoms' charges, and gives any maximum of the density on a bond between two like atoms of a non-metal or metalloid to those atoms.", "Electrons between the atoms, as in an electride, count as an atom's unless the density has a maximum there.", "The remaining notes are on the crystal's structure and ground state.", "r²SCAN can give a metal moments that are too large, or that the real one lacks, and can choose the wrong order.", "r²SCAN's large moments on Mn made several metals' volumes over 5% too large in our tests."], "caution": "The crystal's structure or ground state is in some doubt; see the notes after the results.", "values": {"mean_charges_e": {"Mn": 0.77, "Pd": -0.77}, "mean_basin_volumes_Å3": {"Mn": 11.5, "Pd": 17.9}}, "structure": {"cell": {"a": 2.847, "c": 3.626}, "sites": [["Mn", "1a", 0, 0, 0], ["Pd", "1d", 0.5, 0.5, 0.5]], "relaxed_in": "r²SCAN", "starting_structure": "a calculated one from the Materials Project"}, "ground_state": {"method": "r²SCAN", "program": "our DFT code", "energy_above_hull_meV_per_atom": 0, "magnetic_order": "antiferromagnetic"}, "notes_on_the_results": {"notes": ["The remaining notes are on the crystal's structure and ground state.", "The crystal's relaxation began in space group Pm-3m with 2 atoms in the primitive cell, and didn't keep that symmetry.", "Against the structure on which the magnetic orders were first compared, the lowest one's relaxation strains the crystal by up to 15.3%."]}, "run_times": {"this_property": ["Our DFT code, r²SCAN single point with Bader charges (4 atoms, 3,528 k-points, spin-polarised): 39 s on 4 vCPUs (Intel Xeon)."]}}